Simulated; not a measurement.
{"formula": "CaTe3O8", "space_group": "C2/c", "property": "point defect", "of": {"defect": "O vacancy", "site": ["O", "8f", 0.0989, 0.2415, 0.118]}, "method": {"name": "HSE06 supercell at one k-point, with the atoms held where r²SCAN left them after a search in PBEsol, and corrected for its size", "program": "VASP 6.6.1, with our DFT code for the band gap and the permittivities, and pydefect 0.10.1 for the correction", "known_error": "Seven anion vacancies' levels were 0.5 eV from measured ones on average."}, "notes": ["The remaining notes are on the crystal's structure and ground state.", "The gap in r²SCAN is typically 20 to 30% too narrow, by our tests."], "caution": "Some of these results are doubtful; see the notes after them.", "values": {"host_band_gap_eV": 3.7, "stable_charges": null, "transition_levels": [{"charges": "+2/0", "above_valence_band_eV": 1.29, "below_conduction_band_eV": 2.41}, {"charges": "0/-2", "above_valence_band_eV": null, "below_conduction_band_eV": null}]}, "structure": {"cell": {"a": 12.58, "b": 5.693, "c": 10.031, "beta": 115.74}, "sites": [["Ca", "4e", 0, 0.4382, 0.25], ["Te", "4a", 0, 0, 0], ["Te", "8f", 0.2161, 0.0881, 0.858], ["O", "8f", 0.0804, 0.2181, 0.6619], ["O", "8f", 0.0989, 0.2415, 0.118], ["O", "8f", 0.1047, 0.0917, 0.4078], ["O", "8f", 0.1842, 0.3954, 0.9104]], "relaxed_in": "r²SCAN", "starting_structure": "a measured one from the Crystallography Open Database"}, "ground_state": {"method": "r²SCAN", "program": "our DFT code", "energy_above_hull_meV_per_atom": 0, "magnetic_order": "none"}, "notes_on_the_results": {"notes": ["From another starting structure this defect rearranged the whole cell, so a lower form exists, its energies are upper limits, and its levels may be wrong.", "Charges from +2 to −2 were calculated, in a supercell of 72 atoms whose images lie 10.0 Å apart. There, at one mean-value k-point, away from Γ, VASP relaxed eleven defect structures with PBEsol, and then, with r²SCAN, the best at each charge that the defect held. A relaxation stops, often at its first step in the second functional, once it is predicted to gain under 4 meV more in the first or 8 meV in the second, and that gain is counted. One that runs out of steps may have up to 50 meV left. The size correction (after Kumagai and Oba) uses a static permittivity of 12 to 32 by axis. Of three sites it is on the one that is lowest at a charge of 0, by 0.68 and 1.14 eV in PBEsol. Its other charges were started only there, and on another site its levels may differ. Of the four sites that O has, only three were calculated.", "VASP then ran HSE06 on five of the defect's structures and on the perfect cell, with the atoms held. Those are the states that were stable in r²SCAN or might become so, and the hybrid hasn't tested any other charge. The valence-band top is the perfect cell's highest level, moved by r²SCAN's step from its k-point to the true top, and the gap of 3.7 eV is HSE06's by our DFT code. These values leave out spin–orbit coupling, which narrows the ground state's gap by 0.04 eV.", "The study in r²SCAN has these doubts. At a charge of −2, but for the move of the conduction-band bottom to HSE06's, electrons are bound hardly more deeply than in the perfect crystal, if at all, and may lie on the host. So that charge isn't counted. Whether a charge more negative than 0 is stable isn't known, since that turns on an energy that this method can't give. The hybrid ran only on its structures, so a level beside a charge of −2 isn't settled here either.", "As the Fermi level rises through the gap, the defect's charge seems to go from +2 to 0, then −2. (+2/0) lies 1.29 eV above the valence-band top and 2.41 eV below the conduction-band bottom. It takes more than one electron at once (negative U), and there the charge +1 lies 0.18 eV higher. (0/−2) isn't settled, and came out 2.75 eV above the valence-band top and 0.95 eV below the conduction-band bottom. It takes more than one electron at once (negative U), and there the charge −1 lies 0.54 eV higher.", "Counting from the valence-band top, the study from r²SCAN's energies, in the same gap, has (+2/0) at 1.28 eV; (0/−2) at 2.79 eV. Not all of that study's levels are settled.", "At a charge of 0, its nearest Te (at first 1.89 Å away) moves about 0.15 Å inwards. At a charge of −2, its nearest Te (at first 1.89 Å away) moves about 0.1 Å inwards, and one O and one Te have formed a bond of 2.34 Å. At a charge of +2, its nearest Te (at first 1.89 Å away) moves about 0.25 Å outwards.", "HSE06 often makes so wide a gap too narrow, by a few tenths of an eV or, in the widest, by over 2 eV, so levels may lie further from one edge or both than is given, and one just inside the true gap may be missed.", "The remark that a lower form exists rests on a run at a charge of −4, beyond the charges that were calculated here. So a further charge may be stable, but that doesn't show a lower form at any of these.", "The remaining notes are on the crystal's structure and ground state.", "An estimate puts this formula's other structure higher. It rests on a stored DFT result in our DFT code's r²SCAN+rVV10, shifted by a fit to the scale of our DFT code's r²SCAN. Only the shift depends on a structure that a learned potential relaxed."]}, "run_times": {"this_property": ["Our DFT code, r²SCAN single point (24 atoms, 30 k-points): 16 s on 4 vCPUs (Intel Xeon).", "Our DFT code, HSE06 single point with band energies (24 atoms, 30 k-points, bands at 7 k-points): 4.0 min on 16 vCPUs (AMD EPYC).", "Our DFT code, r²SCAN single point with band energies (24 atoms, 60 k-points, bands at 4 k-points): 22 s on 4 vCPUs (AMD EPYC).", "Our DFT code, r²SCAN DFPT Γ-point phonons, permittivity and Born charges with their ground state (24 atoms, 30 k-points, further k-points of its own for the field's response): 2.4 min on 4 vCPUs (Intel Xeon 6975P-C).", "pydefect, finite-size charge corrections, 16 runs: 2 to 4 s each on 4 vCPUs, summing to 40 s.", "Its runs, timed or not, include those on the perfect crystal, and the semilocal search for the defect's structures."]}}